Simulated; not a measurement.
{"formula": "Cs3CrF7", "space_group": "Pbam", "property": "effective masses", "method": {"name": "r²SCAN+U without spin–orbit coupling or phonons, as the bare bands' conductivity masses, averaged over each edge's carriers at 300 K", "program": "The DFT code and BoltzTraP2 26.3.1"}, "notes": ["A carrier's mass is the harmonic mean over directions.", "The distance to the next band is the least at one k-point, among the states within 0.1 eV of the edge.", "A density-of-states mass is that of one band with both spins which would hold as many carriers.", "The moments are held in their order, which a real crystal may have lost at 300 K. Another order, even of nearly the same energy, can halve or double a heavy mass.", "Values are capped at 50 mₑ. A heavier mass is only rough, and the interpolation's noise can make it far too light.", "These masses can depend strongly on the U, and with the same U two codes differed by a quarter in one of our tests. Real carriers in such a crystal may hop as small polarons, which are left out.", "The remaining notes are on the crystal's structure and ground state.", "In our tests on five chlorides and bromides, the gap in r²SCAN with a U was up to 1.5 eV too narrow. We have tested no fluoride, whose gap may be several eV too narrow.", "r²SCAN+U can choose the wrong magnetic order, or give one to a crystal that really has none.", "With a U, an order of the d orbitals can distort a crystal far more than it really does."], "caution": "Some of these results are doubtful; see the notes after them.", "structure": {"cell": {"a": 8.31, "b": 8.39, "c": 6.26}, "sites": [["Cs", "2a", 0, 0, 0], ["Cs", "4h", 0.1902, 0.3091, 0.5], ["Cr", "2c", 0, 0.5, 0], ["F", "2b", 0, 0, 0.5], ["F", "4g", 0.1528, 0.3431, 0], ["F", "8i", 0.1112, 0.6066, 0.208]], "relaxed_in": "r²SCAN+U (U = 1 eV on Cr)", "starting_structure": "a measured one from the Crystallography Open Database"}, "values": {"electron_mass_mₑ": "over 50", "electron_masses_by_direction_mₑ": {"along b": "over 50", "along a": "over 50", "along c": "over 50"}, "electron_density_of_states_mass_mₑ": 20, "effective_density_of_conduction_states_at_300_K_per_cm3": 2.2e+21, "conduction_bottom_at": "Γ", "distance_to_the_next_conduction_band_of_its_spin_eV": 0.0, "distance_to_the_conduction_bottom_of_the_other_spin_eV": 1.47, "hole_mass_mₑ": 3.4, "hole_masses_by_direction_mₑ": {"along b": 2.2, "along a": 2.4, "along c": 42}, "hole_density_of_states_mass_mₑ": 16, "effective_density_of_valence_states_at_300_K_per_cm3": 1.6e+21, "valence_top_at": "Γ", "distance_to_the_next_valence_band_of_its_spin_eV": 0.0, "distance_to_the_valence_top_of_the_other_spin_eV": 0.0}, "ground_state": {"method": "r²SCAN+U", "program": "dft", "energy_above_hull_meV_per_atom": 0, "magnetic_order": "ferromagnetic", "kind_of_order_is_decided_in_this_method": false}, "notes_on_the_results": {"notes": ["Electrons, whose edge lies at Γ: 58 mₑ along b, 180 along a and 1500 along c, with a harmonic mean of 130. Their density-of-states mass, that of one band with both spins which would hold as many carriers as all their valleys do, is 20.0 mₑ. Two bands of one spin meet at the edge. The other spin's edge lies about 1.47 eV higher.", "Two bands of one spin meet at the valence top.", "The gap of these bands, 0.98 eV, is well under HSE06's, 2.60, but HSE06 can overstate the gaps of such compounds, so either may be the nearer.", "The remaining notes are on the crystal's structure and ground state.", "The crystal's structure is within 0.1 Å of space group P4/mbm.", "The crystal's relaxation began in space group P4/mbm with 22 atoms in the primitive cell, and didn't keep that symmetry.", "The magnetic order is undecided, since the lowest states are too close to rank with confidence."], "on_the_method": {"known_error": "We have no test on magnets or on bands as narrow as its electrons' and holes', whose masses depend strongly on the functional and the U, and whose real carriers often hop as small polarons."}}, "run_times": {"this_property": ["r²SCAN+U single point with band energies, 7 runs (22 atoms, 108 k-points, spin-polarised): from 22 s (bands at 30 k-points) to 1.7 min (bands at 320 k-points) on 16 vCPUs (AMD EPYC), summing to 6.9 min.", "BoltzTraP2, band interpolation and Boltzmann transport (22 atoms, 18 bands, 646 irreducible k-points): 18 s on 4 vCPUs (Intel Xeon).", "Together these used 1.9 vCPU-hours."]}}